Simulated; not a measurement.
{"formula": "ZrTi3Se6", "space_group": "R-3", "property": "plasma frequency and Fermi velocity", "method": {"name": "r²SCAN", "program": "The DFT code and BoltzTraP2 26.3.1", "known_error": "In our tests on 28 metals, its plasma frequencies missed the measured ones by 13% in the median and were mostly too high, most of all in the magnets Fe and FeSn, at 1.7 and 2.6 times the measured."}, "notes": ["BoltzTraP2 interpolated the bands from 729 irreducible k-points. The sums over the Fermi surface are at 300 K, without spin–orbit coupling, averaged over magnetic domains. The plasma frequency is Drude's, unscreened. All electrons are taken to have one mean free path λ, which isn't calculated. Correlations that make electrons heavier are left out.", "These are the figures of the magnetic order that is given, and can change much with that order.", "The remaining notes are on the crystal's structure and ground state.", "Without a U, r²SCAN can turn an insulating sulfide or selenide with moments into a metal, as r²SCAN did GaV₄S₈ in our tests, though most such metals had no gap in HSE06 either.", "r²SCAN can give a metal moments that are too large, or that the real one lacks, and can choose the wrong order."], "caution": "The crystal's structure or ground state is in some doubt; see the notes after the results.", "values": {"plasma_frequency_eV": 1.05, "rms_fermi_velocity_1e5_m_per_s": 1.48, "resistivity_times_mean_free_path_1e-16_ohm_m2": 70.8, "lowest_plasma_frequency_eV": 1.05, "highest_plasma_frequency_eV": 1.06, "resistivity_times_mean_free_path_along_best_axis_1e-16_ohm_m2": 70.3, "resistivity_times_mean_free_path_along_worst_axis_1e-16_ohm_m2": 71.0}, "structure": {"cell": {"a": 6.36, "c": 18.746}, "sites": [["Zr", "3a", 0, 0, 0], ["Ti", "3b", 0, 0, 0.5], ["Ti", "6c", 0, 0, 0.1637], ["Se", "18f", 0.0019, 0.3405, 0.9145]], "relaxed_in": "r²SCAN", "starting_structure": "a calculated one from the Open Quantum Materials Database"}, "ground_state": {"method": "r²SCAN", "program": "dft", "energy_above_hull_meV_per_atom": 35, "magnetic_order": "antiferromagnetic", "kind_of_order_is_decided_in_this_method": false}, "notes_on_the_results": {"notes": ["The plasma frequency is 1.05 eV in the ab plane and 1.06 along c, with a root mean square of 1.05. On their own k-mesh, these sums have 0.42 states per eV and atom at the Fermi level.", "The resistivity times λ is 71.0 × 10⁻¹⁶ Ω m² in the ab plane and 70.3 along c, with a harmonic mean of 70.8.", "The remaining notes are on the crystal's structure and ground state.", "The magnetic order is undecided, since the lowest states are too close to rank with confidence.", "In its magnetic order, a distortion shifts atoms by up to 0.04 Å, which is averaged out in the structure that is given."]}, "run_times": {"this_property": ["r²SCAN single point with band energies, 6 runs (20 atoms, 256 k-points, spin-polarised): from 2.7 min (bands at 244 k-points) to 5.4 min (bands at 320 k-points) on 16 vCPUs, summing to 22 min.", "BoltzTraP2, band interpolation and Boltzmann transport, 3 runs (20 atoms): from 4 s (18 bands, 100 irreducible k-points) to 7 s (16 bands, 729 irreducible k-points) on 4 vCPUs (AMD EPYC), summing to 15 s.", "Together these used 6.0 vCPU-hours."]}}